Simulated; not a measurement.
{"step": "AlH3(N(CH3)3)* → AlH2(N(CH3)3)* + H*", "covered_by": "hfac*, 2 in the cell, or 1.3 a nm²", "abbreviations": {"hfac": "hexafluoroacetylacetonate, C5HO2F6"}, "face": "Rh(111)", "about": "Part of a network of reactions for the thermal atomic layer deposition of Rh on itself. The slab was cut from the crystal at rev-vdW-DF2's lattice (a = 3.811 Å), and is 6.6 Å thick, with its lowest 50% of atoms held. In rev-vdW-DF2's tests of this slab with Cl, CO and an adatom, a finer k-mesh than the energies' moved an energy of adsorption by up to 0.01 eV (0.6%), a wider cell (where the site was the same) by 0.04 eV (2.1%), and more held layers by 0.06 eV (3.0%), where the percentages are of those energies' mean size. The clean slab has no moment in rev-vdW-DF2, but r²SCAN+rVV10 has a magnetic state that is 3 meV an atom lower, which isn't used.", "method": "Plane-wave PAW DFT in our DFT code. rev-vdW-DF2 made the structures and vibrations, from starts that learned potentials proposed, and r²SCAN+rVV10, optB88-vdW and RPBE are single points on those structures. optB88-vdW is close kin to rev-vdW-DF2, so their agreement shows little. RPBE has no dispersion, so it binds large fragments too weakly, to the slab and to each other. A star marks what is adsorbed. Energies are electronic, with no zero-point energy unless they say so. PET-MAD ran with D3 dispersion. The slab is Rh100, with its lowest 50 atoms held, in a cell of 1.57 nm² by 25 Å, with a dipole correction. Its k-mesh is 2×2 shifted for structures and 3×3 for energies, which are extrapolated from a Gaussian smearing of 0.2 eV. Each energy had a search for lower electronic states. rev-vdW-DF2's also tested for a magnet, and the other methods have spin only where it found one. In a bond or a structure the slab's atoms are marked (s) and the layer's (l), and z is from the slab's highest atom under the layer alone. Atoms count as bonded within 1.22 times the sum of their covalent radii plus 0.1 Å, and hollows of different stacking aren't told apart. Wavenumbers are with the slab held still, so by the reduced mass the stretch of a bond to one of its atoms is too low, by up to about half where that atom is much the lighter. The layer is held still too, so the stretch of a heavy atom's bond to one of its light atoms can be several times too low. The layer's copies are spectators, and whatever the equation names is added to them. Every structure has that same count, which stay whole on the slab but are arranged anew, and its energy is taken against the layer alone, as its own search arranged it, which needn't be the lowest way. What is added can squeeze the spectators into the rest of a small cell, which can cost more than on a wide face at this coverage. Only a metal atom that is added, bare or in a complex, may bond to spectators, and not if one of its ligands is their like. Any other bond to one counts as another species, and so as another step. Whether such a layer would form, or last at a process's temperature, isn't tested here. Each reactant and product is at its lowest found, in a cell of its own with the whole layer. But AlH3(N(CH3)3)* was sought by landing the free molecule, so a lower form may lie behind a barrier. A path may pass through such a form, and the values still count from the given one.", "the_layer_alone_in_rev-vdW-DF2": {"copies_by_their_bonds": {"C to 1 Rh (×3); O to 1 Rh; O to 2 Rh": 2}}, "search": "The learned potential PET-MAD began 18 scans and 40 guesses with the bonds half made, tried tops in 64 further arrangements of the spectators, and refined the lowest. DFT tried 3 of its lowest paths, and a lower one may exist. Moves between sites, of the spectators too, are taken to be faster than the step.", "known_errors": ["Against 15 barriers of small molecules on Ru, Rh, Ir and NiAl, derived from measurements (three are those of functionals that match molecular beams, one of them RPBE), the mean absolute error was 0.41 eV (46% of the mean size) in rev-vdW-DF2, 0.50 (55%) in r²SCAN+rVV10, 0.35 (39%) in optB88-vdW and 0.16 (18%) in RPBE. On average rev-vdW-DF2 put the 7 from the gas 0.56 eV (77%) too low, the 5 splittings on the surface 0.29 eV (31%) too low and the 3 recombinations 0.28 eV (22%) too high. In rev-vdW-DF2, 29 differences between them of over 0.2 eV (0.87 on average) were 58% off, and 86% had the right sign. So rev-vdW-DF2 missed our pass mark (0.2 eV and 25%, with differences under 50% off and 85% right in sign). RPBE met it. Trends between faces are barely tested. No measured case had a halogen, a precursor or a large ligand, or was on Mo or a silicide.", "In all 26 whole reactions that were checked against tabulated enthalpies (of metal halides, carbonyls and RuO₄), all four methods put the way from the gaseous precursor to the film too far uphill, by a mean 1.6 to 1.9 eV a molecule (47% to 57% of the mean size). Their spread doesn't show this error, and how it's shared among the steps is unknown.", "That check is of clean faces. Among spectators only two values were checked, water's binding among O on Ru and CO's barrier to burning among O on Rh (with 0.44 of a layer, against the measured 0.5), and the mean absolute error was 0.18 eV (20% of the mean size) in rev-vdW-DF2, 0.33 (37%) in r²SCAN+rVV10, 0.18 (21%) in optB88-vdW and 0.27 (30%) in RPBE. These are too few for a pass.", "A lower arrangement may exist. A fragment that is no step's reactant has seldom had such a start.", "Of 161 random states and tops on covered faces, a search twice as long from another seed found one lower by over 0.1 eV for 29 (18%), by 1.12 eV at most, and only a higher one for 25. It found one for 1 of the 2 that had none.", "In 14 random cases with no spin in the narrower cells, VASP's r²SCAN+rVV10 gave the saddles' heights over their two ends within 0.008 eV of this program's on average (1.0% of their mean size), and 0.04 eV at worst."], "outcome": "The top is a saddle that was converged on DFT's forces, with a negative curvature along its mode. DFT relaxations from its two sides gave the structures before and after it. Those could stop at 0.05 eV/Å, so either may be a shelf and no true minimum.", "top_above_the_reactants_eV": {"covered": {"rev-vdW-DF2": 0.05, "r²SCAN+rVV10": 0.07, "optB88-vdW": 0.06, "RPBE": 0.08, "range": "0.03 eV, of values near zero (0.02 eV without RPBE)"}}, "top_above_the_free_molecule_eV": {"covered": {"rev-vdW-DF2": -4.58, "r²SCAN+rVV10": -5.13, "optB88-vdW": -4.49, "RPBE": -3.2, "range": "1.93 eV, 44% of their mean size (0.64 eV without RPBE)", "signs": "agree"}, "clean": {"rev-vdW-DF2": -3.98, "r²SCAN+rVV10": -4.59, "optB88-vdW": -3.78, "RPBE": -2.78}}, "rise_of_the_top_from_the_clean_face_eV": {"rev-vdW-DF2": -0.61, "r²SCAN+rVV10": -0.54, "optB88-vdW": -0.71, "RPBE": -0.42, "range": "0.29 eV, 51% of their mean size (0.17 eV without RPBE)", "signs": "agree"}, "entrance": "PET-MAD pressed the molecule through the layer onto the slab and lifted it off in several ways, and DFT relaxed only the highest point of the lowest one or two, with the height of its centre held and springs that keep its bonds from stretching far, which can raise it. A point whose layer then moved by over 0.8 Å is passed over, so the easiest way in may be lower. It lay 3.2 Å from the slab, and at -0.39 eV against the free molecule in rev-vdW-DF2. So no clear barrier over the gas was seen, but the potential may hide one further in.", "rates": {"about": "By transition-state theory, at kT/h over the highest in free energy of the top and the two sides, with no tunnelling, diffusion or count of equivalent paths. Where two fragments meet, a constant is per site, and is to be multiplied by both coverages. The adsorbate's atoms vibrate harmonically on a rigid slab, with imaginary modes and those under 50 cm⁻¹ raised to that, which understates the entropy of what is loosely bound. They leave out the layer's own vibrations and the entropy of its arrangements. The products apart have no energy here, so no rise to them is counted.", "°C": [200, 300, 400], "forward": {"rev-vdW-DF2_zero_point_change_to_the_top_eV": -0.05, "rev-vdW-DF2_prefactor_over_the_top_at_300_°C_per_s": "8.3e+12", "log10_rate_constant_per_s": {"rev-vdW-DF2": [12.9, 13.0, 13.0], "r²SCAN+rVV10": [12.7, 12.8, 12.8], "optB88-vdW": [12.7, 12.8, 12.9], "RPBE": [12.5, 12.7, 12.7], "range": [0.4, 0.3, 0.3], "range_without_RPBE": [0.2, 0.2, 0.2]}}, "from_the_gas": {"about": "Of an ideal gas that is trapped at every collision, and then either leaves or takes this step, on 15 sites a nm². It assumes a free way to where the path begins, which may be a ready hole in the layer, so the real chance may be orders of magnitude lower.", "collisions_per_site_and_s_at_10_Pa": [8600.0, 7800.0, 7200.0], "log10_chance_per_collision_if_the_way_in_is_free": {"rev-vdW-DF2": [0.0, 0.0, 0.0], "r²SCAN+rVV10": [0.0, 0.0, 0.0], "optB88-vdW": [0.0, 0.0, 0.0], "RPBE": [0.0, 0.0, 0.0], "range": [0.0, 0.0, 0.0], "range_without_RPBE": [0.0, 0.0, 0.0]}}}, "in_rev-vdW-DF2": {"apart": {"AlH3(N(CH3)3)*": "Al to 3 Rh; H to 1 Rh (×3)", "H*": "H to 3 Rh"}, "along_the_path": {"before": {"eV_against_the_top_on_the_structures_mesh": -0.04, "parting_Al1–H15_Å": 1.92, "bonded": "Al to 3 Rh; H to 1 Rh (×3)"}, "top": {"eV_against_the_top_on_the_structures_mesh": 0.0, "parting_Al1–H15_Å": 2.2, "bonded": "Al to 3 Rh; H to 1 Rh (×3)"}, "after": {"eV_against_the_top_on_the_structures_mesh": -0.06, "parting_Al1–H15_Å": 2.72, "bonded": "Al to 3 Rh; H to 3 Rh; H to 1 Rh (×2)"}}, "at_the_top": {"bonds_to_the_slab_Å": {"Al1–Rh(s)": [2.37, 2.4, 2.43], "H15–Rh(s)": [1.63], "H16–Rh(s)": [1.64], "H17–Rh(s)": [1.66]}, "own_bonds_Å": {"Al1–N6": 1.97, "C2–N6": 1.49, "N6–C7": 1.5, "N6–C11": 1.5, "Al1–H16": 1.92, "Al1–H17": 1.87}, "bader_charge_e": 1.4, "bader_charges_e": {"Al1": 2.17, "C2": 0.27, "N6": -1.18, "C7": 0.24, "C11": 0.26}, "work_function_eV": {"the_layer_alone": 5.93, "with_it": 4.68}, "wavenumbers_cm-1": "352i 48 68 76 150 160 170 228 260 271 282 290 331 339 406 408 410 438 573 722 792 849 956 968 1036 1083 1085 1217 1220 1231 1398 1401 1427 1432 1436 1440 1457 1459 1465 1646 1753 1769 2934 2943 2951 3016 3022 3030 3032 3044 3062", "to_the_nearest_spectators_Å": ["H10–O(l) 2.35", "Al1–O(l) 3.78"], "structure_Å": "Al1 0.00 0.00 1.59; C2 0.36 -0.97 4.24; H3 0.42 -0.77 5.32; H4 -0.45 -1.67 4.04; H5 1.31 -1.39 3.90; N6 0.10 0.32 3.53; C7 1.22 1.29 3.77; H8 1.28 1.49 4.85; H9 2.16 0.85 3.42; H10 1.02 2.22 3.22; C11 -1.20 0.90 3.99; H12 -1.14 1.08 5.08; H13 -2.02 0.21 3.77; H14 -1.38 1.85 3.47; H15 -0.90 1.95 1.13; H16 1.55 -1.14 1.47; H17 -1.51 -1.09 1.48; Rh(s) -1.41 -0.92 -0.16; Rh(s) 1.38 -0.91 -0.15; Rh(s) -0.04 1.55 -0.20; O(l) 0.99 4.13 1.85; O(l) -3.76 0.38 1.52"}}, "notes": ["Some of the clean face's values are from a cell of another width."], "doubts": ["Some of these results are doubtful; see the notes after them."], "notes_on_the_results": {"doubts": ["On PET-MAD 18 of 56 starts of AlH3(N(CH3)3)* broke up, so it may split where it reaches the slab, as most of those starts put it in a ready hole in the layer. Its state is only the lowest that stayed whole."]}, "run_times": ["a search for a fragment's layers with the learned potential PET-MAD (184 atoms): 4,902 s on 16 vCPUs (AMD EPYC).", "anneals by molecular dynamics, and relaxations with a learned potential, and not DFT (128 atoms): 99 s on one shared H100.", "relaxations with a learned potential, and not DFT (128 atoms): 2 s on one shared H100.", "rev-vdW-DF2 relaxation of a slab in our DFT code, 4 runs (128 atoms): 282 to 428 s each on 16 vCPUs (AMD EPYC).", "rev-vdW-DF2 single point on a slab in our DFT code, with a search for lower electronic states, 4 runs (128 to 145 atoms): 104 to 2,424 s each on 16 vCPUs (AMD EPYC, Intel Xeon).", "a search for a fragment's poses with the learned potential PET-MAD (117 atoms): 1,973 s on 16 vCPUs (Intel Xeon).", "a search for a step's saddles with the learned potential PET-MAD, 2 runs (117 to 145 atoms): 632 to 1,205 s each on 16 vCPUs (AMD EPYC).", "a search for a fragment's poses among spectators with the learned potential PET-MAD (145 atoms): 2,061 s on 16 vCPUs (AMD EPYC).", "rev-vdW-DF2 search for a saddle and its ends in our DFT code, with the learned potential PET-MAD choosing the steps (145 atoms): 1,814 s on 16 vCPUs (Intel Xeon).", "r²SCAN+rVV10 single point on a slab in our DFT code, with a search for lower electronic states, 2 runs (128 to 145 atoms): 762 to 977 s each on 16 vCPUs (Intel Xeon).", "optB88-vdW single point on a slab in our DFT code, with a search for lower electronic states, 2 runs (128 to 145 atoms): 123 to 548 s each on 16 vCPUs (AMD EPYC, Intel Xeon).", "RPBE single point on a slab in our DFT code, with a search for lower electronic states, 2 runs (128 to 145 atoms): 91 to 128 s each on 16 vCPUs (AMD EPYC).", "rev-vdW-DF2 force constants of an adsorbate by finite differences in our DFT code, 3 runs (145 atoms): 1,339 to 2,831 s each on 16 vCPUs (AMD EPYC, Intel Xeon)."]}